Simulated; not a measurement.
{"material": "amorphous Co₇₄B₂₀P₆", "nominal_atomic_percent": {"B": 20.0, "Co": 74.0, "P": 6.0}, "how_its_cells_were_made": "The learned potential PET-OMat-S 1.0 cooled 4 melts of about 100 atoms (starting temperature 2300 to 2500 K) at 64 to 69 K/ps, with its pressure corrected to DFT's, to 45% of their starting temperature, and then to 300 K in a few ps. VASP, in r²SCAN at one k-point, with collinear spin from a ferromagnetic start, then relaxed each glass's atoms and volume at 0 K. So fast a quench leaves more disorder than a real glass has, and the composition may really crystallise or unmix.", "cell": "Number 4 of 4. One cell's values scatter about the glass's.", "atoms_in_the_cell": {"B": 20, "Co": 74, "P": 6}, "structure": {"method": "A learned potential's quench, relaxed in r²SCAN by VASP.", "cubic_cell_side_angstrom": 9.906, "positions_angstrom": {"B": [[6.97, 9.35, 3.14], [2.46, 3.11, 3.96], [2.09, 9.58, 6.82], [2.36, 3.82, 5.59], [3.38, 2.54, 0.35], [9.72, 2.05, 3.22], [8.85, 7.67, 1.02], [0.57, 1.24, 9.34], [3.86, 1.56, 1.71], [3.07, 3.14, 8.5], [8.92, 9.22, 7.41], [9.77, 4.11, 0.54], [6.12, 8.27, 0.24], [8.78, 7.82, 5.24], [5.65, 1.54, 7.18], [7.46, 6.23, 7.62], [6.04, 9.85, 6.18], [3.95, 6.88, 7.45], [4.4, 7.83, 4.1], [4.9, 3.36, 8.4]], "Co": [[6.12, 3.66, 6.66], [7.68, 1.55, 3.19], [9.51, 7.16, 7.14], [2.17, 5.21, 3.74], [5.92, 3.37, 3.05], [1.36, 3.23, 7.23], [4.58, 9.49, 0.55], [9.43, 9.89, 3.06], [6.16, 4.89, 8.87], [4.67, 5.82, 3.13], [8.5, 0.6, 9.16], [1.91, 1.45, 5.51], [7.04, 6.6, 0.77], [4.83, 8.21, 6.33], [2.35, 0.7, 0.51], [2.01, 7.44, 7.05], [5.34, 2.85, 0.68], [3.49, 8.86, 8.41], [5.57, 8.1, 2.34], [0.52, 7.16, 9.66], [4.03, 0.46, 6.49], [9.08, 4.72, 6.99], [1.73, 1.56, 2.81], [0.56, 3.39, 4.63], [0.94, 7.29, 4.71], [1.01, 5.09, 8.61], [4.41, 6.86, 0.66], [8.62, 3.66, 2.7], [0.96, 3.79, 2.25], [4.01, 1.74, 3.92], [6.09, 1.83, 5.08], [0.82, 9.16, 8.39], [7.96, 6.05, 5.53], [6.09, 9.6, 8.45], [5.68, 0.86, 2.25], [7.21, 8.12, 6.76], [2.43, 8.29, 0.73], [0.06, 1.23, 7.28], [8.11, 8.07, 9.01], [9.26, 5.74, 1.57], [3.85, 2.71, 6.67], [9.25, 3.06, 8.8], [9.48, 1.95, 1.16], [7.91, 3.63, 4.84], [2.87, 7.36, 2.93], [8.65, 5.56, 9.12], [2.0, 5.69, 1.32], [3.27, 4.97, 7.3], [3.43, 3.61, 2.21], [3.42, 6.45, 5.31], [1.14, 5.42, 6.05], [0.15, 9.4, 0.79], [0.33, 9.29, 5.72], [9.62, 5.5, 3.88], [5.72, 7.23, 8.53], [0.62, 7.55, 2.26], [7.53, 9.31, 1.23], [1.53, 3.02, 9.84], [3.67, 4.58, 9.79], [5.28, 9.6, 4.34], [7.23, 5.55, 2.93], [4.19, 4.03, 4.77], [7.61, 0.74, 6.95], [4.42, 1.35, 8.86], [2.85, 8.89, 5.04], [2.27, 1.23, 8.08], [5.58, 5.95, 6.59], [7.77, 9.49, 4.86], [7.63, 3.96, 0.68], [3.53, 9.66, 2.66], [6.3, 7.38, 4.55], [8.28, 7.66, 3.15], [9.18, 1.44, 5.09], [6.8, 2.37, 8.62]], "P": [[2.71, 6.55, 9.09], [1.53, 9.24, 3.39], [7.25, 1.67, 0.81], [5.51, 4.96, 1.27], [8.3, 2.72, 6.8], [6.14, 4.96, 4.72]]}}, "density": {"method": "The volume that VASP's r²SCAN gave after the learned potential's quench.", "known_error": "Against 31 measured amorphous metals it was 3% high on average, and its root-mean-square error in a change was 9%.", "g_per_cm3": 8.14}}